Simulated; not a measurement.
{"material": "amorphous Ni₆₃Ta₃₇", "family": "amorphous metals", "design": {"base": "Ni", "second": "Ta", "second_percent": 37, "third": null, "third_percent": 0, "fourth": null, "fourth_percent": 0}, "nominal_atomic_percent": {"Ni": 63.0, "Ta": 37.0}, "method": "The learned potential PET-MAD-S 1.6 cooled 6 melts of about 100 atoms (starting temperature 2100 to 2400 K) at 16 to 19 K/ps, with its pressure corrected to DFT's, to 45% of their starting temperature, and then to 300 K in a few ps. r²SCAN then relaxed each glass's atoms and volume at 0 K. So fast a quench leaves more disorder than a real glass has, and the composition may really crystallise or unmix. VASP then calculated the cells in r²SCAN at one k-point, without spin. A cell counts as relaxed if no force is over 0.15 eV/Å. A learned potential proposes how the ions follow a strain, and directions in which it slides are pinned. That can leave one cell's modulus a fifth too high. The moduli are Voigt's averages, an upper bound. Neighbours are counted within the mean of their solid-angle shells, and their means are over the atoms. The mean bond length averages each kind of bond's median. In the list of neighbours alone, the pairs of Ta with any metal are instead counted up to the first minimum in each pair's radial distribution function, pooled over our metallic glasses: 3.54 Å for Ni–Ta and 3.94 Å for Ta–Ta. Those minima are broad, and cutoffs that were 0.1 Å shorter would lower the count around Ta by 2%. The longest of those pairs needn't touch. The solid-angle shells leave out a large atom's furthest neighbours, so the mean coordination number is under this list's average of 13.2, and the mean bond length is shorter than it would be over this list's pairs. Counts up to those minima weren't in the check against measurements. The formation energy is from the elements' crystals and molecules, whose runs had their own cutoff and k-meshes, with no correction.", "check_against_measurements": {"summary": "Against measurements on amorphous metals, this method's mean error, and its root-mean-square error in a change, were: density 3% high and 9% (31 cases); Young's modulus 9% low and 17% (58 cases, and 2 with no value). Over amorphous materials of all sorts, they were 1% high and 2% for 50 bond lengths, and 1% high and 13% for 53 coordination numbers. No formation energy or thermal conductivity was compared. Magnetisations were compared almost only for alloys rich in Fe, Co and Ni. The spins start parallel, so a dilute alloy can keep a moment here and really be no ferromagnet, as Co₄₅Y₅₅ did, with 0.12 T.", "properties": {"density": {"bar": "missed, with an error in a change of 9%, against a bar of 5.5% and 80% for predicting no change", "least_change_taken_as_resolved": "10%"}, "Young's modulus": {"bar": "missed, with an error in a change of 17% (20% among films), against a bar of 11% and 81% for predicting no change", "least_change_taken_as_resolved": "22%"}}}, "density_g_per_cm3": {"mean": 13.008, "standard_error": 0.017, "cells": 5}, "youngs_modulus_gpa": null, "mean_coordination": {"mean": 12.251, "standard_error": 0.022, "cells": 5}, "mean_bond_length_angstrom": {"mean": 2.66, "standard_error": 0.004, "cells": 5}, "formation_energy_ev_per_atom": {"mean": -0.151, "standard_error": 0.003, "cells": 5}, "reuss_lower_bound_on_youngs_modulus_gpa": null, "neighbours": {"Ni": {"Ni": {"number": 6.203, "median_distance_angstrom": 2.526}, "Ta": {"number": 5.598, "median_distance_angstrom": 2.654}}, "Ta": {"Ni": {"number": 9.511, "median_distance_angstrom": 2.654}, "Ta": {"number": 5.968, "median_distance_angstrom": 3.133}}}, "notes_on_the_results": {"why_null": "Values of youngs_modulus_gpa and reuss_lower_bound_on_youngs_modulus_gpa that aren't known to be sound are left out.", "remarks": ["Cell 3 gave no relaxation. The relaxation stalled."]}, "run_times": ["melt and quench on the learned potential PET-MAD-S 1.6 (with VASP's single points, to correct its pressure), 6 runs (98 to 102 atoms): 6,878 to 10,198 s each on 4 vCPUs (AMD EPYC).", "r²SCAN relaxation in VASP, 6 runs (98 to 102 atoms): 1,312 to 3,380 s each on 16 vCPUs (AMD EPYC).", "r²SCAN elastic constants in VASP, 5 runs (98 to 102 atoms): 1,581 to 2,575 s each on 16 vCPUs (AMD EPYC, Intel Xeon)."]}